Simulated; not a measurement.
{"material": "amorphous C₈₀Si₂₀ at 3.013 g/cm³", "family": "covalent amorphous films", "design": {"base": "C", "second": "Si", "second_percent": 20, "third": null, "third_percent": 0, "fourth": null, "fourth_percent": 0, "packing": 102}, "nominal_atomic_percent": {"C": 80.0, "Si": 20.0}, "method": "One cell of this glass, which learned potentials quenched from the melt and DFT then relaxed. One cell's values scatter about the glass's. Springs hindered gas molecules from forming while it was hot, and where there is Si they also hinder any O from bonding to C or H. The density is an input. So fast a quench leaves far more dangling bonds than a real film has, and the composition may really crystallise or unmix. VASP then calculated the cells in r²SCAN+rVV10 at one k-point, without spin. A learned potential proposes how the ions follow a strain or a field, and directions in which it slides are pinned. That can leave one cell's modulus a fifth too high. The moduli are Voigt's averages, an upper bound. Neighbours are counted within 0.4 Å of the sum of their covalent radii but not across four-membered rings, and their means are over the atoms other than hydrogen. The mean bond length averages each kind of bond's median, and leaves out bonds to hydrogen. The formation energy is from the elements' crystals and molecules, with no correction. The electrons' responses are plain r²SCAN's. The spectrum is of independent electrons on a finer mesh, with the empty bands raised by HSE06's shift. The index is at 633 nm, from ε∞ in a finite field, with that spectrum's dispersion.", "check_against_measurements": {"summary": "Against measurements on deposited films, at their measured densities, this method's mean error, and its root-mean-square error in a change, were: Young's modulus 15% high and 31% (9 cases, and 4 with no value); index 31% high and 76% (10 cases, and 7 with no value); dielectric constant κ 4% low and 23% (13 cases, and 1 with no value). Over amorphous materials of all sorts, they were 1% high and 2% for 50 bond lengths, and 1% high and 13% for 53 coordination numbers. The index did no better than predicting no change. No formation energy or thermal conductivity was compared.", "properties": {"Young's modulus": {"bar": "missed, with an error in a change of 31%, against a bar of 22% and 143% for predicting no change", "least_change_taken_as_resolved": "37%"}, "dielectric constant κ": {"bar": "missed, with an error in a change of 23%, against a bar of 15% and 40% for predicting no change", "least_change_taken_as_resolved": "27%"}, "mean bond length": {"bar": "missed, with an error in a change of 2.7% among films, against a bar of 2% and 22% for predicting no change", "least_change_taken_as_resolved": "4%"}, "mean coordination number": {"bar": "missed, with an error in a change of 13% (15% among films), against a bar of 10% and 69% for predicting no change", "least_change_taken_as_resolved": "17%"}}, "failed": {"refractive index": "an error in a change of 76%, against a bar of 3.5% and 18% for predicting no change"}}, "atoms_in_the_cell": {"C": 80, "Si": 20}, "density_g_per_cm3": 3.013, "youngs_modulus_gpa": 427.821, "mean_coordination": 3.72, "mean_bond_length_angstrom": 1.688, "formation_energy_ev_per_atom": 0.565, "pressure_gpa": 4.741, "bulk_modulus_gpa": 245.055, "shear_modulus_gpa": 176.927, "hse06_gap_between_levels_at_gamma_ev": 0.333, "failures": ["It gave no response to a field. Its gap in r²SCAN is under 0.25 eV, which is too narrow for a finite field."], "structure_from_the_learned_potential": {"cubic_cell_side_angstrom": 9.432, "positions_angstrom": {"C": [[1.269, 9.292, 5.153], [2.769, 1.587, 0.2], [1.449, 9.2, 3.628], [1.287, 1.325, 0.699], [8.888, 3.953, 4.151], [8.363, 7.887, 5.573], [0.708, 3.212, 4.541], [7.351, 1.292, 1.046], [5.649, 5.147, 0.857], [5.916, 2.586, 4.184], [5.078, 2.096, 1.783], [5.611, 0.158, 3.95], [1.983, 5.478, 7.144], [6.882, 1.066, 6.094], [4.02, 4.818, 8.24], [3.668, 3.642, 4.446], [5.041, 8.404, 7.571], [1.016, 1.932, 4.364], [4.125, 9.033, 3.752], [4.616, 3.519, 2.421], [7.523, 1.638, 2.589], [1.407, 4.179, 6.692], [2.985, 3.001, 9.169], [3.616, 0.65, 6.762], [3.696, 1.281, 1.507], [5.997, 1.578, 3.137], [4.753, 9.36, 6.541], [1.27, 1.691, 2.171], [5.156, 3.768, 3.875], [1.552, 4.024, 5.374], [2.949, 5.899, 5.949], [8.949, 8.482, 6.894], [4.7, 4.92, 1.805], [2.646, 4.807, 4.773], [4.398, 6.078, 6.291], [8.17, 1.94, 8.108], [2.084, 4.201, 0.009], [0.553, 0.961, 3.265], [6.138, 6.393, 0.238], [7.398, 5.172, 6.163], [2.813, 7.457, 1.587], [4.061, 3.444, 8.433], [0.685, 3.744, 8.965], [4.261, 8.361, 8.75], [2.228, 5.446, 3.447], [5.926, 1.853, 8.527], [8.214, 8.462, 0.325], [5.175, 2.832, 6.385], [7.309, 5.355, 7.645], [2.813, 1.684, 2.677], [6.996, 1.113, 7.696], [0.296, 2.567, 0.425], [8.892, 2.686, 7.121], [8.405, 1.984, 0.061], [0.879, 7.831, 7.164], [6.109, 2.072, 0.601], [2.828, 0.563, 3.757], [3.128, 1.683, 5.917], [3.23, 3.117, 3.002], [0.94, 6.057, 3.287], [2.112, 1.176, 5.008], [5.87, 0.072, 5.52], [6.177, 6.237, 8.108], [5.058, 6.789, 5.152], [5.092, 2.659, 7.782], [1.555, 8.337, 8.468], [1.743, 8.116, 5.88], [4.897, 5.663, 7.488], [7.127, 9.156, 1.096], [6.281, 7.66, 7.52], [3.914, 2.757, 5.632], [3.89, 7.533, 4.366], [8.468, 0.692, 3.365], [2.71, 5.368, 8.583], [9.181, 5.54, 3.957], [0.518, 3.014, 1.864], [6.389, 2.441, 5.567], [0.665, 6.284, 7.194], [2.711, 7.29, 5.379], [0.551, 3.453, 7.543]], "Si": [[8.96, 5.38, 8.543], [7.932, 3.495, 5.74], [1.184, 7.754, 2.425], [5.578, 8.14, 0.692], [8.789, 0.239, 5.408], [7.7, 6.361, 3.063], [8.007, 6.615, 0.775], [3.671, 6.324, 2.712], [1.963, 4.158, 2.016], [6.122, 5.381, 4.504], [6.947, 3.809, 0.492], [3.958, 8.869, 1.921], [7.664, 8.788, 8.068], [7.257, 8.711, 2.997], [2.942, 0.192, 8.374], [2.822, 7.171, 9.211], [6.54, 7.796, 5.731], [8.251, 3.367, 2.517], [0.554, 8.943, 0.488], [8.923, 6.189, 5.682]]}}, "structure_relaxed_by_dft": {"cubic_cell_side_angstrom": 9.432, "positions_angstrom": {"C": [[1.252, 9.298, 5.144], [2.78, 1.6, 0.219], [1.448, 9.213, 3.623], [1.296, 1.325, 0.693], [8.902, 3.97, 4.138], [8.333, 7.889, 5.541], [0.709, 3.227, 4.513], [7.357, 1.296, 1.062], [5.647, 5.154, 0.869], [5.933, 2.59, 4.203], [5.093, 2.107, 1.795], [5.621, 0.146, 3.963], [1.991, 5.47, 7.12], [6.901, 1.057, 6.108], [4.027, 4.823, 8.254], [3.667, 3.631, 4.439], [5.05, 8.422, 7.578], [1.017, 1.945, 4.346], [4.122, 9.029, 3.757], [4.612, 3.527, 2.43], [7.523, 1.652, 2.595], [1.418, 4.165, 6.678], [2.986, 3.004, 9.171], [3.608, 0.65, 6.766], [3.717, 1.297, 1.511], [6.005, 1.582, 3.142], [4.765, 9.373, 6.556], [1.273, 1.694, 2.168], [5.168, 3.776, 3.892], [1.55, 4.031, 5.356], [2.942, 5.889, 5.932], [8.955, 8.463, 6.891], [4.705, 4.94, 1.832], [2.639, 4.812, 4.76], [4.39, 6.069, 6.302], [8.17, 1.931, 8.113], [2.085, 4.202, 0.002], [0.553, 0.961, 3.249], [6.156, 6.403, 0.26], [7.396, 5.152, 6.174], [2.817, 7.478, 1.58], [4.07, 3.435, 8.439], [0.69, 3.74, 8.956], [4.248, 8.345, 8.758], [2.199, 5.429, 3.406], [5.904, 1.81, 8.538], [8.23, 8.465, 0.327], [5.159, 2.787, 6.386], [7.306, 5.344, 7.667], [2.82, 1.686, 2.679], [7.007, 1.097, 7.697], [0.312, 2.565, 0.418], [8.907, 2.65, 7.11], [8.403, 1.998, 0.066], [0.878, 7.816, 7.159], [6.124, 2.087, 0.601], [2.835, 0.56, 3.761], [3.115, 1.671, 5.908], [3.241, 3.115, 3.005], [0.927, 6.12, 3.313], [2.088, 1.173, 5.01], [5.867, 0.073, 5.529], [6.178, 6.246, 8.125], [5.045, 6.777, 5.158], [5.09, 2.638, 7.796], [1.543, 8.333, 8.46], [1.752, 8.118, 5.874], [4.895, 5.68, 7.502], [7.126, 9.168, 1.088], [6.281, 7.66, 7.536], [3.905, 2.737, 5.615], [3.889, 7.53, 4.355], [8.465, 0.697, 3.389], [2.701, 5.362, 8.583], [9.171, 5.552, 3.952], [0.529, 3.019, 1.847], [6.356, 2.407, 5.596], [0.679, 6.282, 7.194], [2.709, 7.287, 5.358], [0.561, 3.43, 7.526]], "Si": [[8.972, 5.368, 8.542], [7.938, 3.473, 5.727], [1.194, 7.781, 2.431], [5.584, 8.16, 0.663], [8.742, 0.249, 5.393], [7.673, 6.346, 3.071], [8.027, 6.626, 0.771], [3.66, 6.334, 2.722], [1.959, 4.158, 2.028], [6.118, 5.357, 4.545], [6.942, 3.836, 0.47], [3.976, 8.884, 1.926], [7.671, 8.774, 8.07], [7.263, 8.706, 3.003], [2.933, 0.185, 8.375], [2.823, 7.176, 9.205], [6.517, 7.798, 5.735], [8.266, 3.384, 2.497], [0.558, 8.951, 0.488], [8.91, 6.202, 5.683]]}}, "run_times": ["melt and quenches on learned NEPs in LAMMPS, and an anneal on PET-MAD-S 1.6, 6 runs (100 atoms): 4,231 to 4,321 s each on 4 vCPUs (AMD EPYC).", "r²SCAN+rVV10 relaxation in VASP, 6 runs (100 atoms): 210 to 855 s each on 16 vCPUs (AMD EPYC, Intel Xeon).", "r²SCAN response to a field in VASP, with no result, 3 runs: 36 to 49 s each on 16 vCPUs (AMD EPYC).", "r²SCAN+rVV10 elastic constants in VASP, 6 runs (100 atoms): 428 to 739 s each on 16 vCPUs (AMD EPYC, Intel Xeon).", "HSE06 levels in VASP, 4 runs (100 atoms): 68 to 100 s each on 16 vCPUs (AMD EPYC, Intel Xeon).", "r²SCAN optical spectrum in VASP, 4 runs (100 atoms): 202 to 297 s each on 16 vCPUs (AMD EPYC, Intel Xeon).", "r²SCAN response to a field in VASP (100 atoms): 1,445 s on 16 vCPUs (AMD EPYC).", "r²SCAN+rVV10 force constants in VASP (100 atoms): 399 s on 16 vCPUs (AMD EPYC)."]}